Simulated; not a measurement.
{"formula": "RbV5S8", "space_group": "Cm", "property": "relaxed structure and formation energy", "method": {"name": "r²SCAN", "program": "dft", "known_error": "On compounds other than oxides and halides in our tests, it missed measured formation enthalpies by 0.06 eV per atom and volumes by 1.6% on average. Its competing phases and elements may have used any of our builds. Put on one zero, their energies agreed within 0.13 meV per atom in nine of ten, but about one magnetic run in fifty ended in another state."}, "notes": ["A learned potential took the relaxation's first steps, and DFT finished it. No distortion of lower symmetry was looked for, except any that an order of spins or orbitals brings, so the crystal may be unstable against one.", "The hull is built from a list of measured and predicted phases of these elements, in the same method. Most of those were relaxed by a learned potential and then loosely by DFT, which in a few left the potential's cell as it was.", "In our tests the cohesive energies of 22 transition metals missed by 0.4 eV per atom on average, and a compound carries its elements' errors in proportion.", "A label such as V1 counts that element's sites, in the structure's order.", "The formation energy is relative to bcc Rb, bcc V and orthorhombic S₈.", "r²SCAN can choose the wrong magnetic order, or give one to a crystal that really has none."], "caution": "Some of these results are doubtful; see the notes after them.", "structure": {"cell": {"a": 17.731, "b": 3.512, "c": 8.651, "beta": 105.04}, "sites": [["Rb", "2a", 0, 0, 0], ["V", "2a", 0.1527, 0, 0.4888], ["V", "2a", 0.214, 0, 0.856], ["V", "2a", 0.508, 0, 0.498], ["V", "2a", 0.7913, 0, 0.1542], ["V", "2a", 0.8438, 0, 0.5225], ["S", "2a", 0.0764, 0, 0.6681], ["S", "2a", 0.2606, 0, 0.3424], ["S", "2a", 0.3387, 0, 0.0165], ["S", "2a", 0.4163, 0, 0.6743], ["S", "2a", 0.5883, 0, 0.3219], ["S", "2a", 0.666, 0, 0.9922], ["S", "2a", 0.7388, 0, 0.6644], ["S", "2a", 0.9263, 0, 0.3445]], "relaxed_in": "r²SCAN", "before_relaxation": {"source": "a calculated one from the Materials Project", "space_group": "C2/m", "cell": {"a": 17.798, "b": 3.292, "c": 8.546, "beta": 104.34}, "sites": [["Rb", "2a", 0, 0, 0], ["V", "2d", 0, 0.5, 0.5], ["V", "4i", 0.149, 0, 0.4979], ["V", "4i", 0.2109, 0, 0.8558], ["S", "4i", 0.074, 0, 0.6769], ["S", "4i", 0.2608, 0, 0.3401], ["S", "4i", 0.3375, 0, 0.9996], ["S", "4i", 0.4133, 0, 0.6776]]}}, "values": {"formation_energy_eV_per_atom": -1.296, "energy_above_hull_meV_per_atom": 0, "cohesive_energy_eV_per_atom": 4.71, "band_gap_eV": 0.22, "gap_is_direct": false, "least_direct_gap_eV": 0.35, "density_g_per_cm3": 3.81, "volume_Å3_per_atom": 18.58, "magnetic_order": "ferrimagnetic", "kind_of_order_is_decided_in_this_method": false, "net_moment_μB_per_formula_unit": 2.0, "dimensions_of_bonding": 3, "is_polar": true, "nearest_neighbours_Å": {"V–S": 2.29, "Rb–S": 3.32}, "neighbours": {"Rb": "10 S at 3.32 to 3.55 Å and 2 Rb at 3.51 Å", "V1, V2 and V4": "6 S at 2.29 to 2.56 Å and 3 V at 3.08 to 3.13 Å [VS₆ octahedron, uneven bonds, angles 83 to 98°]", "V3": "6 S at 2.34 to 2.50 Å and 2 V at 3.13 Å [VS₆ octahedron, angles 86 to 96°]", "V5": "6 S at 2.36 to 2.55 Å and 1 V at 3.08 Å [VS₆ octahedron, angles 85 to 96°]", "S1": "4 V (1 at 2.31, 2 at 2.41 and 1 at 2.56 Å) and 1 Rb at 3.48 Å", "S2 and S7": "5 V at 2.48 to 2.55 Å", "S3, S5 and S6": "3 V at 2.29 to 2.39 Å and 2 Rb at 3.32 to 3.44 Å", "S4": "3 V (2 at 2.36 and 1 at 2.50 Å) and 2 Rb at 3.32 Å", "S8": "4 V (1 at 2.38, 2 at 2.44 and 1 at 2.53 Å) and 1 Rb at 3.55 Å"}, "lowest_mixture_of_other_formulas": [{"formula": "V3S4", "space_group": "C2/m", "share_of_atoms": 0.5, "formation_energy_eV_per_atom": -1.304, "structure_is_from": "the Materials Project"}, {"formula": "V5S8", "space_group": "C2/m", "share_of_atoms": 0.309, "formation_energy_eV_per_atom": -1.2, "structure_is_from": "the Materials Project"}, {"formula": "Rb3VS4", "space_group": "Pnma", "share_of_atoms": 0.191, "formation_energy_eV_per_atom": -1.4, "structure_is_from": "the Materials Project"}], "energy_above_that_mixture_meV_per_atom": -7}, "notes_on_the_results": {"notes": ["The crystal's relaxation began in space group C2/m with 14 atoms in the primitive cell, and didn't keep that symmetry.", "Through their 6 S, V1 and V5 each share a face with 1 V, edges with 6 V, and corners with 4 V (V–S–V 127 to 133°). Through their 6 S, V2 and V4 each share a face with 1 V, edges with 4 V, and corners with 6 V (V–S–V 127 to 133°). Through its 6 S, V3 shares edges with 6 V, and corners with 4 V (V–S–V 129 to 133°). That count leaves out Rb.", "Another structure of this formula, one from the Materials Project in space group C2/m, lies 11 meV per atom above the crystal.", "The magnetic order is undecided, since the order that was lowest in rougher runs has no final run on this structure.", "The pattern of the opposed spins is in doubt, since the order that was lowest in rougher runs seems to lack a change of structure by which the ground state gained.", "Against the structure on which the magnetic orders were first compared, the lowest one's relaxation shifts atoms by up to 0.13 Å.", "The band gap runs from the top of the valence bands at the zone-boundary point k = (1, 0, −0.5) in the minority spin to the bottom of the conduction bands at the zone-boundary point k = (1, 0, 0) in the other. The least direct gap within one spin lies at the zone-boundary point k = (1, 0, 0). Here k is in the reciprocal axes of the conventional cell.", "Calculated moments can open a gap as narrow as this crystal's in one that is really a metal, as r²SCAN's do in TaSe₂, though a real gap may also be wider."]}, "run_times": {"relaxation_and_ground_state": ["r²SCAN single point (14 atoms, 60 k-points, spin-polarised): 27 s on 4 vCPUs (AMD EPYC).", "r²SCAN single point, 39 runs: from 6 s (14 atoms, 192 k-points, light settings) to 51 s (28 atoms, 96 k-points, spin-polarised, light settings) on 16 vCPUs, summing to 14 min.", "r²SCAN relaxation, 12 runs (spin-polarised): from 17 s (14 atoms, 192 k-points, 2 steps) to 82 s (28 atoms, 80 k-points, 6 steps) on 16 vCPUs (AMD EPYC), summing to 10 min.", "r²SCAN single point with band energies, 2 runs (14 atoms, 192 k-points, spin-polarised): 25 s (bands at 19 k-points) and 95 s (bands at 156 k-points) on 16 vCPUs.", "Together these used 7.0 vCPU-hours."]}}